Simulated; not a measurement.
{"formula": "Bi3O4Cl", "space_group": "C2/c", "property": "Seebeck coefficient against doping and temperature", "of": {"carriers": "holes"}, "method": {"name": "Boltzmann equation at a constant relaxation time, on r²SCAN's bands with spin–orbit coupling", "program": "The DFT code and BoltzTraP2 26.3.1", "known_error": "In our only tests with gaps over 1 eV in r²SCAN, on three oxides and TiCoSb, whose gaps reach 2.2 eV, it fell short of all 14 measured coefficients, typically by a third. Our checks add no k-points between the lines that a note describes, so a value can occasionally be off by several times what they show, above all where many bands cross near an edge, as in a supercell."}, "notes": ["Each mass is that of one parabolic band with as many holes and the same conductivity or Seebeck coefficient.", "The values without an axis are for grains of all orientations side by side. In so low a symmetry the axes are the conductivity's principal ones, which are found anew at each doping and temperature.", "While one sign of carrier conducts, the coefficient depends on how the relaxation time changes with energy, and not on its length. The second set of values has scattering in proportion to the density of states, which in doped crystals missed measurements by more, nearly always falling short, and sometimes had the wrong sign.", "The highest power factor is sought among the dopings of 10¹⁷ to 10²¹ per cm³ that give the coefficient the carriers' own sign, and leave the Fermi level within 0.5 eV of the gap.", "Doping only moves the Fermi level in the static crystal's bands, which is crude at 10²¹ per cm³. Phonon drag and polarons are left out, and whether the crystal can be so doped or so heated isn't calculated.", "The remaining notes are on the crystal's structure and ground state.", "With spin–orbit coupling a gap in r²SCAN is usually too narrow, so it needn't be nearer the real one than the gap without."], "structure": {"cell": {"a": 19.452, "b": 5.692, "c": 5.73, "beta": 105.69}, "sites": [["Bi", "4e", 0, 0.704, 0.25], ["Bi", "8f", 0.1455, 0.2051, 0.4365], ["O", "8f", 0.0648, 0.4312, 0.4829], ["O", "8f", 0.0927, 0.039, 0.1082], ["Cl", "4c", 0.25, 0.25, 0]], "relaxed_in": "r²SCAN", "starting_structure": "a measured one from the Crystallography Open Database"}, "values": {"net_doping_per_cm3": [1e+18, 1e+19, 1e+20, 1e+21], "seebeck_coefficient_microvolt_per_K": {"300 K": [687, 489, 292, 112], "600 K": [750, 551, 353, 154], "900 K": [776, 578, 379, 178]}, "seebeck_coefficient_with_scattering_by_density_of_states_microvolt_per_K": {"300 K": [667, 469, 272, 100], "600 K": [738, 540, 342, 149], "900 K": [767, 569, 370, 170]}, "seebeck_coefficient_by_axis_microvolt_per_K": {"best conducting": {"300 K": [675, 476, 278, 92], "600 K": [749, 550, 352, 157], "900 K": [779, 581, 382, 183]}, "second": {"300 K": [681, 483, 286, 109], "600 K": [730, 532, 333, 135], "900 K": [756, 558, 359, 158]}, "third": {"300 K": [866, 667, 460, 189], "600 K": [819, 620, 419, 194], "900 K": [816, 617, 417, 206]}}, "conductivity_over_relaxation_time_1e18_per_ohm_m_s": {"300 K": [0.006, 0.06, 0.59, 5.7], "600 K": [0.0056, 0.056, 0.56, 5.4], "900 K": [0.0051, 0.051, 0.51, 4.8]}, "conductivity_over_relaxation_time_by_axis_1e18_per_ohm_m_s": {"best conducting": {"300 K": [0.0088, 0.088, 0.87, 7.5], "600 K": [0.0074, 0.074, 0.74, 7.1], "900 K": [0.0068, 0.068, 0.68, 6.5]}, "second": {"300 K": [0.0082, 0.082, 0.81, 7.5], "600 K": [0.0072, 0.072, 0.71, 6.4], "900 K": [0.006, 0.06, 0.59, 5.3]}, "third": {"300 K": [0.00087, 0.0088, 0.097, 2.2], "600 K": [0.0021, 0.021, 0.22, 2.7], "900 K": [0.0024, 0.024, 0.25, 2.6]}}, "fermi_level_below_the_valence_band_top_eV": {"300 K": [-0.15, -0.09, -0.03, 0.06], "600 K": [-0.35, -0.23, -0.11, 0.04], "900 K": [-0.56, -0.38, -0.2, 0.01]}, "conductivity_mass_in_electron_masses": {"300 K": [4.7, 4.7, 4.8, 4.9], "600 K": [5.0, 5.0, 5.1, 5.2], "900 K": [5.6, 5.6, 5.6, 5.9]}, "seebeck_mass_in_electron_masses": {"300 K": [4.5, 4.5, 4.4, 4.1], "600 K": [3.6, 3.6, 3.6, 3.2], "900 K": [3.0, 3.0, 2.9, 2.6]}, "highest_power_factor_over_relaxation_time_1e10_W_per_m_K2_s": {"300 K": 7.6, "600 K": 13, "900 K": 15}, "doping_at_that_power_factor_per_cm3": {"300 K": 6e+20, "600 K": 8e+20, "900 K": 9e+20}, "seebeck_coefficient_at_that_power_factor_microvolt_per_K": {"300 K": 150, "600 K": 178, "900 K": 188}, "gap_of_these_bands_eV": 2.75}, "ground_state": {"method": "r²SCAN", "program": "dft", "energy_above_hull_meV_per_atom": 2, "magnetic_order": "none"}, "notes_on_the_results": {"notes": ["The bands have a gap of 2.75 eV, against a gap of 3.00 eV without spin–orbit coupling.", "Within 0.3 eV of their top, the valence bands have maxima at the zone-boundary point k = (0.5, 0.5, 0) (one valley) and at a point near k = (0.01, 0.4, −0.5) (2 valleys, 0.27 eV lower). Here k is in the reciprocal axes of the conventional cell. Valleys with a barrier of under 15 meV between them count as one. Where two bands cross, the interpolation can make the crossing look like a valley.", "The sums count the calculated bands' states within 1.2 eV of the band edges, with BoltzTraP2's limit on the Fermi function's argument (fd._FD_XMAX) set to 60. For the second set, our script finds the mean squared velocity at each energy in bins of 0.005 meV, on up to eight randomly shifted k-meshes.", "BoltzTraP2 interpolated the bands from 662 k-points that symmetry leaves distinct, and misses further points near the edges by about 1 meV. The crystal's lattice planes lie up to 9.4 Å apart, so each k-point near a band edge was put on a line of 16 across the zone, at right angles to those planes. As a check, the sums were repeated with lines of half as many, and with a Fourier series that is smoother from one line to the next, each time with other random shifts. That changes the given tables of Seebeck coefficients and conductivities by 2% or less, with a coefficient's size taken as at least 86 μV/K and at most 500.", "The remaining notes are on the crystal's structure and ground state.", "Without spin–orbit coupling, a wide gap in r²SCAN of an oxide of Bi is typically within about 10% of the measured edge of absorption."]}, "run_times": {"this_property": ["r²SCAN+SOC single point with band energies, 3 runs (16 atoms, 36 k-points): from 22 s (bands at 41 k-points) to 45 s (bands at 83 k-points) on 16 vCPUs (AMD EPYC), summing to 89 s.", "r²SCAN+SOC single point with band energies, 3 runs (16 atoms, 36 k-points): from 79 s to 90 s (both of those: bands at 183 k-points) on 16 vCPUs (Intel Xeon), summing to 4.2 min.", "BoltzTraP2, band interpolation and Boltzmann transport, 3 runs (16 atoms, 12 bands): from 14 s (336 irreducible k-points) to 20 s (662 irreducible k-points) on 4 vCPUs (AMD EPYC), summing to 53 s.", "BoltzTraP2, band interpolation and search for valleys (16 atoms, 12 bands, 120 irreducible k-points): 3 s on 4 vCPUs (AMD EPYC).", "Together these used 95 vCPU-minutes."]}}